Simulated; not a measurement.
{"formula": "Ca3AlP3", "space_group": "Pnma", "property": "doping limits", "method": {"name": "r²SCAN supercells of the charged native defects, at one k-point, corrected for their size, and set against HSE06's band edges", "program": "VASP 6.6.1, with our DFT code for the band edges and the permittivity, and pydefect 0.10.1 for the correction", "known_error": "Where two crystals' limits differed by 0.75 eV or more, the one with the lower value had reached the higher measured carrier density in 26 of 26 p-type pairs, mostly against three oxides, and 36 of 47 n-type ones, and in wide gaps the limits can be too hopeful by 0.7 eV or more."}, "notes": ["The limits are from vacancies of Ca, Al and P; interstitial Ca, Al and P; the antisites P on Ca, P on Al, Ca on P, Al on Ca, Ca on Al and Al on P. Net charges are in brackets, with any spin. With its electrons paired, each is taken at its usual charges, or, if it has none, at growing charges of both signs, up to one that is too great for it, and beyond 4 only as far as its ions' full charges lead. Unpaired electrons are tried where one of those states has a level for them. A listed state needn't be the defect's stable one anywhere in the gap, and at a high charge may include carriers that the host traps beside it. The supercell has 84 atoms, and its images lie 12.0 Å apart. There, at one mean-value k-point, away from Γ, VASP relaxed 124 defect structures with PBEsol, and then, with r²SCAN, each defect's best at each charge that it held. A relaxation stops, often at its first step in the second functional, once it is predicted to gain under 4 meV more in the first or 8 meV in the second, and that gain is counted. One that runs out of steps may have up to 50 meV left. The size correction (after Kumagai and Oba) uses a static permittivity of 15.0 to 16.9 by axis.", "A limit is the Fermi level at which the first of these native defects costs nothing, and says nothing of whether a dopant dissolves or is shallow.", "The remaining notes are on the crystal's structure and ground state.", "The gap in r²SCAN is typically 20 to 30% too narrow, by our tests."], "caution": "The crystal's structure or ground state is in some doubt; see the notes after the results.", "structure": {"cell": {"a": 11.985, "b": 4.072, "c": 13.081}, "sites": [["Ca", "4c", 0.0716, 0.25, 0.1043], ["Ca", "4c", 0.2732, 0.25, 0.2902], ["Ca", "4c", 0.3548, 0.25, 0.001], ["Al", "4c", 0.0568, 0.25, 0.7027], ["P", "4c", 0.0414, 0.25, 0.3506], ["P", "4c", 0.0976, 0.25, 0.8822], ["P", "4c", 0.24, 0.25, 0.6271]], "relaxed_in": "r²SCAN", "starting_structure": "a calculated one from the Alexandria database"}, "values": {"host_band_gap_eV": 1.56, "p_type_limit_above_valence_band_eV": 0.08, "n_type_limit_below_conduction_band_eV": -0.42, "growth_for_these_limits": "the best for each doping"}, "ground_state": {"method": "r²SCAN", "program": "our DFT code", "energy_above_hull_meV_per_atom": 0, "magnetic_order": "none"}, "notes_on_the_results": {"notes": ["Aligned by the mean electrostatic potential, HSE06's valence-band top lies 0.27 eV below r²SCAN's, and its conduction-band bottom 0.09 eV above r²SCAN's, whose gap is 1.20 eV with the supercell's settings. The chemical potentials are bounded by the crystal's competing phases, calculated in our DFT code with r²SCAN at 0 K. Any lower form of its own formula is ignored.", "p-type limit: 0.08 eV, counted from the valence-band top into the gap. With the Fermi level there, interstitial Al (3+) costs nothing. By HSE06's edges that is too near the edge to tell whether p-type doping is hindered. This is in the growth that favours p-type doping most, with chemical potentials, counted from the elements at 0 K, of −2.00 eV for Ca, −1.24 eV for Al and −0.57 eV for P, in equilibrium with solid Ca₃Al₂P₄ from the Materials Project and solid CaP from the Materials Project.", "In that growth, with the Fermi level at the valence-band top, the formation energies, in the order in which the donors would pin it, are −0.25 eV for interstitial Al (3+), 0.44 eV for interstitial P (3+), 0.66 eV for the P vacancy (3+), 0.57 eV for P on Al (2+), 0.70 eV for interstitial P (2+, spin 1/2), 0.85 eV for the P vacancy (2+, spin 1/2), 0.54 eV for Al on Ca (+), 1.19 eV for interstitial Ca (2+), 3.16 eV for Ca on P (5+), 2.71 eV for Ca on P (4+, spin 1/2), 2.64 eV for Ca on P (3+), 1.04 eV for interstitial P (+), 1.09 eV for P on Al (+, spin 1/2), 1.29 eV for the P vacancy (+), 1.56 eV for P on Ca (+), 3.81 eV for Ca on P (2+, spin 1/2) and 5.53 eV for Ca on P (+). Where a defect costs more at a greater charge, by these energies it never takes that charge with the Fermi level in the gap. Interstitial Al (3+) has 4 P at 2.35 to 2.62 Å.", "n-type limit: −0.42 eV, counted from the conduction-band bottom into the gap, and so inside the band. Only with the Fermi level there would the Al vacancy (3−) cost nothing. This is in the growth that favours n-type doping most, with chemical potentials, counted from the elements at 0 K, of −1.09 eV for Ca, 0.00 eV for Al and −1.89 eV for P, in equilibrium with elemental Al and solid CaAl₂ from the Materials Project.", "In that growth, with the Fermi level at the conduction-band bottom, the formation energies, in the order in which the acceptors would pin it, are 1.26 eV for the Al vacancy (3−), 1.38 eV for the Ca vacancy (2−), 0.73 eV for Ca on Al (−), 1.59 eV for Al on P (2−), 2.01 eV for the Al vacancy (2−, spin 1/2), 1.48 eV for Al on P (−, spin 1/2), 1.89 eV for the P vacancy (−), 6.00 eV for P on Ca (3−), 2.72 eV for interstitial P (−), 5.50 eV for P on Ca (2−, spin 1/2) and 3.67 eV for P on Ca (−). Where a defect costs more at a greater charge, by these energies it never takes that charge with the Fermi level in the gap. Around the Al vacancy (3−), its 4 nearest P (at first 2.40 to 2.45 Å away) move by 0.1 to 0.4 Å outwards.", "P on Ca (3+), P on Ca (2+) and the Ca vacancy (−) are left out, since each doesn't hold that charge here, and takes electrons from the valence band or from distant atoms. The P vacancy (3−), the P vacancy (2−), interstitial P (3−), interstitial P (2−), P on Ca (5−), P on Ca (4−) and Ca on P (−) are left out, since each doesn't hold that charge here, and gives electrons to the conduction band or to distant atoms. Whether a defect holds a charge was tested only in PBEsol or r²SCAN, so a state that is left out might be held with the Fermi level between r²SCAN's band edge and HSE06's. Both limits lie beyond r²SCAN's own band edges, so such a state could pin the Fermi level sooner. A hole or an electron in a wide orbital that is made of a band's own states is taken to move with that band's edge from r²SCAN to HSE06. The formation energies above include that change, which is 0.17 eV for Ca on P (+).", "The remaining notes are on the crystal's structure and ground state.", "Learned potentials relaxed some other structures of this formula and put them higher, and DFT didn't calculate them, so one may still be lower."]}, "run_times": {"this_property": ["Our DFT code, r²SCAN single point (28 atoms, 20 k-points): 18 s on 4 vCPUs (AMD EPYC).", "Our DFT code, HSE06 single point (28 atoms, 24 k-points): 2.5 min on 32 vCPUs (AMD EPYC).", "Our DFT code, r²SCAN single point with band energies (28 atoms, 32 k-points, bands at 4 k-points): 25 s on 4 vCPUs (AMD EPYC).", "Our DFT code, r²SCAN DFPT Γ-point phonons, permittivity and Born charges with their ground state (28 atoms, 40 k-points, further k-points of its own for the field's response): 2.8 min on 16 vCPUs (AMD EPYC).", "pydefect, finite-size charge corrections, 152 runs: 2 to 3 s each on 4 vCPUs, summing to 6.5 min.", "Its runs, timed or not, include those on the perfect crystal, and any on an element, but not those behind its hull of competing phases."]}}